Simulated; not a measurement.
{"formula": "Cs3Sn2Br7", "space_group": "I4/mmm", "property": "Mössbauer parameters", "of": {"nucleus": "119Sn"}, "method": {"name": "r²SCAN+rVV10", "program": "dft", "known_error": "In our tests its isomer shifts missed 27 measured ones by 0.12 mm/s on average, and its splittings were typically a quarter off, and too large for tin(II)."}, "notes": ["The parameters are for atoms at rest. Velocities are for the γ ray of 23.87 keV. The splitting has the sign of eQVzz, for the excited level's tabulated quadrupole moment Q of −132 mb (Stone, IAEA, INDC(NDS)-0833, 2021).", "The isomer shift is against CaSnO₃ or SnO₂, from the density at the nucleus by a straight line that is fitted to the measured shifts of 27 sites. How well it ranks similar crystals hasn't been tested.", "Spin–orbit coupling is left out, which can move the gradients at and beside Sn. In our tests it moved some heavy elements' by next to nothing, and Bi's in Bi₂Se₃ by over half.", "The remaining notes are on the crystal's structure and ground state.", "With spin–orbit coupling a gap in r²SCAN+rVV10 is usually too narrow, so it needn't be nearer the real one than the gap without."], "caution": "The crystal's structure or ground state is in some doubt; see the notes after the results.", "values": {"sites": {"Sn": {"isomer_shift_mm_per_s": 4.05, "quadrupole_splitting_mm_per_s": 0.03, "Vzz_1e21_V_per_m2": -0.4, "asymmetry": 0, "Vzz_axis": "along c (towards a neighbouring Br)"}}}, "structure": {"cell": {"a": 5.765, "c": 29.273}, "sites": [["Cs", "2a", 0, 0, 0], ["Cs", "4e", 0, 0, 0.1797], ["Sn", "4e", 0, 0, 0.3995], ["Br", "2b", 0, 0, 0.5], ["Br", "4e", 0, 0, 0.3007], ["Br", "8g", 0, 0.5, 0.0961]], "relaxed_in": "r²SCAN+rVV10", "starting_structure": "a calculated one from the Alexandria database"}, "ground_state": {"method": "r²SCAN+rVV10", "program": "dft", "energy_above_hull_meV_per_atom": 9, "magnetic_order": "none"}, "notes_on_the_results": {"notes": ["By Löwdin's projections, Sn's valence shell holds 1.90 s and 1.55 p electrons, of which the p orbital along the axis of Vzz holds 0.52 electrons, and the two across it 0.52 each on average. These counts move charge from anions to cations, so they compare only between sites with like neighbours, and to about 0.03 electron. In our tests an imbalance of under 0.2 electron followed the gradient poorly. In a few test crystals an s electron was worth about +3.6 mm/s of shift, and a p electron −0.4.", "The remaining notes are on the crystal's structure and ground state.", "At its size, the gap in r²SCAN+rVV10 is typically 20 to 40% too narrow, by our tests, and can be under half the real one."]}, "run_times": {"this_property": ["r²SCAN+rVV10 single point with electric field gradients (12 atoms, 100 k-points): 33 s on 4 vCPUs (Intel Xeon).", "r²SCAN+rVV10 single point (12 atoms, 100 k-points): 33 s on 4 vCPUs (Intel Xeon).", "Together these used 4.4 vCPU-minutes."]}}